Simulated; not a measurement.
{"formula": "HgMnSe2", "space_group": "R-3m", "property": "plasma frequency and Fermi velocity", "method": {"name": "r²SCAN+rVV10", "program": "The DFT code and BoltzTraP2 26.3.1", "known_error": "In our tests on 28 metals, its plasma frequencies missed the measured ones by 13% in the median and were mostly too high, most of all in the magnets Fe and FeSn, at 1.7 and 2.6 times the measured."}, "notes": ["BoltzTraP2 interpolated the bands from 728 irreducible k-points. The sums over the Fermi surface are at 300 K, without spin–orbit coupling. The plasma frequency is Drude's, unscreened. All electrons are taken to have one mean free path λ, which isn't calculated. Correlations that make electrons heavier are left out.", "These are the figures of the magnetic order that is given, and can change much with that order.", "The remaining notes are on the crystal's structure and ground state.", "Without a U, r²SCAN+rVV10 can turn an insulating sulfide or selenide with moments into a metal, as r²SCAN did GaV₄S₈ in our tests, though most such metals had no gap in HSE06 either.", "r²SCAN+rVV10 can give a metal moments that are too large, or that the real one lacks, and can choose the wrong order."], "caution": "Some of these results are doubtful; see the notes after them.", "structure": {"cell": {"a": 3.523, "c": 25.727}, "sites": [["Hg", "3a", 0, 0, 0], ["Mn", "3b", 0, 0, 0.5], ["Se", "6c", 0, 0, 0.2216]], "relaxed_in": "r²SCAN+rVV10", "starting_structure": "a calculated one from the Alexandria database"}, "values": {"plasma_frequency_eV": 1.39, "rms_fermi_velocity_1e5_m_per_s": 3.12, "resistivity_times_mean_free_path_1e-16_ohm_m2": 90.6, "lowest_plasma_frequency_eV": 1.29, "highest_plasma_frequency_eV": 1.58, "resistivity_times_mean_free_path_along_best_axis_1e-16_ohm_m2": 81.5, "resistivity_times_mean_free_path_along_worst_axis_1e-16_ohm_m2": 95.9, "spin_polarisation_of_current_percent": 100}, "ground_state": {"method": "r²SCAN+rVV10", "program": "dft", "energy_above_hull_meV_per_atom": 98, "magnetic_order": "ferromagnetic", "kind_of_order_is_decided_in_this_method": false}, "notes_on_the_results": {"notes": ["The plasma frequency is 1.29 eV in the ab plane and 1.58 along c, with a root mean square of 1.39.", "The resistivity times λ is 95.9 × 10⁻¹⁶ Ω m² in the ab plane and 81.5 along c, with a harmonic mean of 90.6.", "The mean plasma frequency is 1.39 eV for the majority spin and 0.06 eV for the minority spin, which add in squares. In these sums the two spins have 0.17 and 0.00 states per eV and atom. With one relaxation time, the current's spin polarisation is 100%, in favour of the majority spin.", "In this method it has few carriers, whose number rests on a slight overlap of the bands, so these figures are only rough.", "The remaining notes are on the crystal's structure and ground state.", "The crystal's strongest bonds, judged by their lengths, formed layers before its relaxation, and now form a three-dimensional network.", "Another structure of this formula, one built by analogy with a form of ZnMnSe₂, in space group R3m, lies 59 meV per atom below the crystal.", "The magnetic order is undecided, since the lowest states are too close to rank with confidence."]}, "run_times": {"this_property": ["r²SCAN+rVV10 single point with band energies, 5 runs (4 atoms, 3,136 k-points, spin-polarised): from 13 s (bands at 111 k-points) to 34 s (bands at 728 k-points) on 16 vCPUs (Intel Xeon), summing to 1.9 min.", "BoltzTraP2, band interpolation and Boltzmann transport, 3 runs (4 atoms): from 4 s (8 bands, 111 irreducible k-points) to 7 s (9 bands, 728 irreducible k-points) on 4 vCPUs (AMD EPYC), summing to 16 s.", "Together these used 31 vCPU-minutes."]}}